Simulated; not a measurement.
{"formula": "C21H16NOP", "space_group": "P-1", "property": "refractive index and optical absorption", "method": {"name": "r²SCAN+rVV10 by independent particles, moved to HSE06's gap, without excitons, local fields, phonons or spin–orbit coupling", "program": "dft", "known_error": "In our tests on three crystals of molecules or rare-gas atoms the refractive index was 6 to 9% too high, partly because their relaxed cells are denser than the measured ones."}, "notes": ["Local fields, which are strong in a molecule or a molecular ion, would lower the index most along its bonds, and can halve the birefringence, though they hardly changed a carbonate's.", "The onsets rest on HSE06's gap, which is too narrow in such crystals, and leave out excitons, which lower a real edge and so take back much of that error, or reverse it. In our two tests, that gap lay 0.3 and 0.4 eV above the measured edge of absorption.", "Coordinates of k are in the reciprocal axes of the conventional cell.", "The remaining notes are on the crystal's structure and ground state.", "In a crystal of molecules, the gap in r²SCAN+rVV10 was typically 35 to 45% narrower than by G₀W₀ in our tests."], "structure": {"cell": {"a": 9.019, "b": 9.707, "c": 10.463, "alpha": 116.76, "beta": 94.25, "gamma": 95.57}, "sites": [["C", "2i", 0.0286, 0.4472, 0.2767], ["C", "2i", 0.0417, 0.5783, 0.2561], ["C", "2i", 0.0686, 0.3224, 0.7059], ["C", "2i", 0.0942, 0.5899, 0.6642], ["C", "2i", 0.1152, 0.7245, 0.6418], ["C", "2i", 0.1295, 0.8644, 0.2189], ["C", "2i", 0.1655, 0.7831, 0.0788], ["C", "2i", 0.1785, 0.223, 0.9077], ["C", "2i", 0.1896, 0.355, 0.644], ["C", "2i", 0.1851, 0.1224, 0.9701], ["C", "2i", 0.2029, 0.4879, 0.623], ["C", "2i", 0.2353, 0.7539, 0.5826], ["C", "2i", 0.2453, 0.953, 0.3319], ["C", "2i", 0.2692, 0.3685, 0.9757], ["C", "2i", 0.279, 0.1669, 0.0976], ["C", "2i", 0.3144, 0.7888, 0.053], ["C", "2i", 0.3458, 0.6491, 0.539], ["C", "2i", 0.3643, 0.4126, 0.103], ["C", "2i", 0.3693, 0.3119, 0.164], ["C", "2i", 0.3944, 0.9574, 0.3061], ["C", "2i", 0.4293, 0.8749, 0.1665], ["H", "2i", 0.0316, 0.8032, 0.6714], ["H", "2i", 0.0771, 0.7137, -0.0099], ["H", "2i", 0.1135, 0.3706, 0.2464], ["H", "2i", 0.1377, 0.604, 0.2103], ["H", "2i", 0.1163, 0.0084, 0.9191], ["H", "2i", 0.2176, 0.0176, 0.4406], ["H", "2i", 0.251, 0.8551, 0.5641], ["H", "2i", 0.2761, 0.2798, 0.6126], ["H", "2i", 0.2653, 0.4488, 0.9301], ["H", "2i", 0.282, 0.0889, 0.1455], ["H", "2i", 0.3411, 0.7261, -0.0562], ["H", "2i", 0.403, 0.4469, 0.5368], ["H", "2i", 0.4324, 0.5269, 0.1555], ["H", "2i", 0.4418, 0.3462, 0.2637], ["H", "2i", 0.4822, 0.0288, 0.3949], ["H", "2i", 0.4549, 0.1205, 0.8545], ["P", "2i", 0.0605, 0.1487, 0.7335], ["O", "2i", 0.459, 0.6703, 0.4847], ["N", "2i", 0.3215, 0.5206, 0.5616]], "relaxed_in": "r²SCAN+rVV10", "starting_structure": "a measured one from the Crystallography Open Database"}, "values": {"refractive_index_at_long_wavelengths": 1.87, "electronic_permittivity": 3.5, "refractive_index_at_589_nm": 1.95, "refractive_index_at_589_nm_by_polarisation": {"at 54° from c": 1.81, "at 36° from a": 1.89, "at 46° from b": 2.14}, "birefringence_at_long_wavelengths": 0.262, "birefringence_at_589_nm": 0.334, "abbe_number": 13, "onset_of_direct_absorption_at_1_per_μm_eV": 3.4, "onset_above_band_gap_eV": 0.03, "onset_of_direct_absorption_at_10_per_μm_eV": 3.56, "direct_absorption_at_589_nm_per_μm": 0, "efficiency_of_an_ideal_solar_cell_0.5_μm_thick_by_direct_absorption_percent": 1.6}, "ground_state": {"method": "r²SCAN+rVV10", "program": "dft", "energy_above_hull_meV_per_atom": 197, "magnetic_order": "none"}, "notes_on_the_results": {"notes": ["Every transition is moved up by 0.72 eV, which makes the least direct gap 3.40 eV, as in HSE06. The band gap in HSE06 is 3.37 eV, and without phonons nothing is absorbed between the two.", "The transition across r²SCAN+rVV10's least direct gap, at a point near k = (0.27, 0.03, 0), is weak: its Kane energy 2|p|²/m is 0.02 eV, as a mean over polarisations. The first transition at that point whose mean Kane energy is 1 eV or more lies 1.28 eV higher.", "Some polarisation reaches 1 per μm at 3.40 eV, and at 4.32 eV all of them do, a spread of 0.92 eV. The first polarisation lies at 28° from c and the last nearly perpendicular to the ac plane, 72° apart.", "Up to 10 eV, the mean ε₂, smoothed by 0.1 eV, has 5 peaks, of which the lowest in energy and the most prominent are 2.1 at 3.7 eV, 3.2 at 4.7 eV, 5.5 at 5.9 eV and 1.5 at 8.1 eV.", "The remaining notes are on the crystal's structure and ground state.", "Its volume ends 5% smaller than in the measured structure from which it began. The calculation leaves out thermal and zero-point expansion."]}, "run_times": {"this_property": ["HSE06 single point with band energies (80 atoms, 12 k-points, bands at 8 k-points): 67 s on 32 vCPUs (Intel Xeon).", "r²SCAN+rVV10 single point with independent-particle optics (80 atoms, 3×3×3 k-mesh, 310 bands, k·p interpolation between the k-points): 2.4 min on 16 vCPUs (Intel Xeon).", "r²SCAN+rVV10 single point with independent-particle optics (80 atoms, 3×3×3 k-mesh, 1 k-point for the optics, 112 empty bands): 55 s on 16 vCPUs (Intel Xeon).", "Together these used 89 vCPU-minutes."]}}